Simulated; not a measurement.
{"formula": "C6H12BO4N2Br", "space_group": "P1", "property": "relaxed structure and formation energy", "method": {"name": "r²SCAN+rVV10", "program": "dft", "known_error": "On molecular and organic crystals with hydrogen in our tests, none with a Hubbard U, it put 14 formation energies 0.1 eV per atom below their measured enthalpies, and made volumes 5% too small, on average. Its competing phases and elements may have used any of our builds. Put on one zero, their energies agreed within 0.13 meV per atom in nine of ten, but about one magnetic run in fifty ended in another state."}, "notes": ["The hull is built from a list of measured and predicted phases of these elements, in the same method. Most of those were relaxed by a learned potential and then loosely by DFT, which in a few left the potential's cell as it was.", "The formation energy leaves out zero-point energy, which matters with so much hydrogen, and in our tests those of compounds rich in N–H bonds lay 0.06 to 0.19 eV per atom below their measured enthalpies.", "The cohesive energy is relative to free atoms, and not to free molecules.", "An organic compound can lie far above the hull and still keep, since its bonds change only over high barriers.", "A label such as C1 counts that element's sites, in the structure's order.", "Our list of phases has no other structure of this formula, so none was compared.", "In a crystal of molecules, the gap in r²SCAN+rVV10 was typically 35 to 45% narrower than by G₀W₀ in our tests."], "structure": {"cell": {"a": 5.481, "b": 5.816, "c": 9.505, "alpha": 97.62, "beta": 97.68, "gamma": 115.65}, "sites": [["C", "1a", 0, 0, 0], ["C", "1a", 0.0047, 0.4074, 0.9325], ["C", "1a", 0.1747, 0.2993, 0.521], ["C", "1a", 0.2023, 0.0967, 0.5983], ["C", "1a", 0.378, 0.9857, 0.5371], ["C", "1a", 0.855, 0.1698, 0.9927], ["H", "1a", 0.0232, 0.9346, 0.8922], ["H", "1a", -0.0039, 0.9352, 0.5912], ["H", "1a", 0.0619, 0.3825, 0.5779], ["H", "1a", 0.0601, 0.2109, 0.4088], ["H", "1a", 0.2047, 0.1089, 0.0721], ["H", "1a", 0.1447, 0.8175, 0.3367], ["H", "1a", 0.351, 0.743, 0.9406], ["H", "1a", 0.37, 0.5685, 0.076], ["H", "1a", 0.3792, 0.453, 0.521], ["H", "1a", 0.4548, 0.7901, 0.3698], ["H", "1a", 0.8286, 0.2356, 0.1009], ["H", "1a", 0.8781, 0.8323, 0.0438], ["B", "1a", 0.5796, 0.1672, 0.7782], ["O", "1a", 0.342, 0.2057, 0.7452], ["O", "1a", 0.5854, 1.0194, 0.6333], ["O", "1a", 0.5921, 0.0389, 0.8955], ["O", "1a", 0.8554, 0.4157, 0.8187], ["N", "1a", 0.2543, 0.5883, 0.9884], ["N", "1a", 0.3316, 0.8695, 0.4032], ["Br", "1a", 0.6654, 0.5607, 0.2687]], "relaxed_in": "r²SCAN+rVV10", "before_relaxation": {"source": "a measured one from the Crystallography Open Database", "space_group": "P1", "cell": {"a": 5.581, "b": 6.003, "c": 9.795, "alpha": 98.82, "beta": 97.3, "gamma": 116.86}, "sites": [["C", "1a", 0, 0, 0], ["C", "1a", 0.0052, 0.3891, 0.9285], ["C", "1a", 0.2017, 0.2715, 0.5314], ["C", "1a", 0.2113, 0.073, 0.6028], ["C", "1a", 0.3755, 0.9544, 0.5433], ["C", "1a", 0.8545, 0.1574, 0.9875], ["H", "1a", 0.0195, 0.9378, 0.908], ["H", "1a", 0.0231, 0.9375, 0.5953], ["H", "1a", 0.0931, 0.3379, 0.5728], ["H", "1a", 0.1205, 0.1958, 0.4322], ["H", "1a", 0.1789, 0.105, 0.0618], ["H", "1a", 0.1821, 0.8125, 0.3546], ["H", "1a", 0.3278, 0.6965, 0.944], ["H", "1a", 0.3467, 0.5629, 0.0579], ["H", "1a", 0.3853, 0.409, 0.543], ["H", "1a", 0.4245, 0.7706, 0.3874], ["H", "1a", 0.8298, 0.2153, 0.0813], ["H", "1a", 0.8942, 0.8569, 0.0381], ["B", "1a", 0.5807, 0.1398, 0.7782], ["O", "1a", 0.3496, 0.1759, 0.7476], ["O", "1a", 0.5811, 0.9896, 0.6367], ["O", "1a", 0.5957, 0.0217, 0.8922], ["O", "1a", 0.8581, 0.3886, 0.8174], ["N", "1a", 0.2542, 0.5695, 0.9828], ["N", "1a", 0.3214, 0.8325, 0.4143], ["Br", "1a", 0.6641, 0.5676, 0.2621]]}}, "values": {"formation_energy_eV_per_atom": -0.613, "energy_above_hull_meV_per_atom": 152, "cohesive_energy_eV_per_atom": 4.58, "band_gap_eV": 4.46, "gap_is_direct": false, "least_direct_gap_eV": 4.49, "density_g_per_cm3": 1.68, "volume_Å3_per_atom": 10.17, "magnetic_order": "none", "dimensions_of_bonding": 0, "is_polar": true, "nearest_neighbours_Å": {"H–N": 1.02, "C–H": 1.09, "C–O": 1.28, "B–O": 1.42, "H–Br": 2.3}, "neighbours": {"C1 and C3": "3 H at 1.09 Å and 1 C at 1.51 to 1.52 Å", "C2 and C5": "1 O at 1.28 to 1.29 Å, 1 N at 1.29 Å (O–C–N 122 to 123°) and 1 C at 1.50 to 1.51 Å", "C4 and C6": "1 H at 1.10 Å, 1 O at 1.41 to 1.42 Å and 2 C at 1.50 to 1.52 Å", "H1, H2, H3, H4, H5, H9, H11 and H12": "1 C at 1.09 to 1.10 Å", "H6, H8 and H10": "1 N at 1.02 to 1.03 Å, facing 1 Br at 2.30 to 2.33 Å (N–H···Br 151 to 174°)", "H7": "1 N at 1.03 Å, facing 1 O at 1.81 Å (N–H···O 165°)", "B": "4 O at 1.42 to 1.54 Å", "O1, O2, O3 and O4": "1 C at 1.28 to 1.42 Å and 1 B at 1.42 to 1.54 Å (C–O–B 109 to 112°)", "N1 and N2": "2 H at 1.02 to 1.03 Å (118 to 119° apart) and 1 C at 1.29 Å", "Br": "3 H (1 at 2.30, 1 at 2.31 and 1 at 2.33 Å)"}, "lowest_mixture_of_other_formulas": [{"formula": "(NH4)2B4O5(OH)4·2H2O", "space_group": "P2_1", "share_of_atoms": 0.317, "formation_energy_eV_per_atom": -1.398}, {"formula": "NH4Br", "space_group": "P-43m", "share_of_atoms": 0.231, "formation_energy_eV_per_atom": -0.6, "structure_is_from": "the Materials Project"}, {"formula": "C", "share_of_atoms": 0.231}, {"formula": "NH3·H2O", "space_group": "Pbca", "share_of_atoms": 0.135, "formation_energy_eV_per_atom": -0.675}, {"formula": "H2O", "space_group": "R-3", "share_of_atoms": 0.086, "formation_energy_eV_per_atom": -1.067, "structure_is_from": "the Materials Project"}], "energy_above_that_mixture_meV_per_atom": 152}, "measured": ["Measured at an unlisted temperature: a = 5.581 Å, b = 6.003 Å, c = 9.795 Å, α = 98.82°, β = 97.30° and γ = 116.86° (Bekaert et al., Acta Crystallographica E, 2007; COD 2214204). The relaxed volume is 6.2% smaller. In the measured cell, the relaxed fractional coordinates put every atom but H within 0.20 Å of its measured place, and every H within 0.36 Å. A measured place of H is often rough, above all where it was found with X-rays, which hardly see H and put it too near the atom that it is bonded to.", "Measured: volume 10.85 Å³/atom (293 K, diffraction)."], "notes_on_the_results": {"notes": ["DFT reaches this structure both by itself and after a learned potential has taken the relaxation's first steps. No distortion of lower symmetry was looked for, except any that an order of spins or orbitals brings, so the crystal may be unstable against one.", "Its volume ends 6% smaller than in the measured structure from which it began. The calculation leaves out thermal and zero-point expansion.", "The strongest bonds, judged by their lengths, form separate C₆H₁₂BO₄N₂ groups and single Br atoms, and the shortest contact between those is H–O at 1.81 Å. That joins two of one kind of part, and not parts of different kinds. Between atoms other than H it is O–N at 2.82 Å.", "The formation energy is relative to graphite, H₂ molecules, α-rhombohedral B, O₂ molecules, N₂ molecules and solid Br₂.", "No moments survive from a start with parallel spins.", "The band gap is indirect, from a point near k = (0.23, −0.36, 0.05) to the zone-boundary point k = (0, 0, 0.5). The least direct gap lies at the zone-boundary point k = (0, 0, 0.5). Here k is in the reciprocal axes of the conventional cell."]}, "run_times": {"relaxation_and_ground_state": ["The learned potential PET-MAD, first guess at the structure, which DFT may not use (26 atoms): 21 s on 4 vCPUs (Intel Xeon).", "r²SCAN+rVV10 single point, 2 runs (26 atoms, 40 k-points, spin-polarised): 10 to 14 s each on 16 vCPUs (AMD EPYC).", "r²SCAN+rVV10 relaxation, 4 runs (26 atoms): from 9 s (40 k-points, 2 steps) to 36 s (40 k-points, 13 steps) on 16 vCPUs (AMD EPYC), summing to 82 s.", "r²SCAN+rVV10 single point with band energies, 2 runs (26 atoms, 40 k-points): 8 s (bands at 37 k-points) and 15 s (bands at 139 k-points) on 16 vCPUs.", "Together these used 36 vCPU-minutes."]}}